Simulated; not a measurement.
{"formula": "CoGeTe3", "space_group": "R-3", "property": "Bader charges", "method": {"name": "r²SCAN+rVV10, with Bader's analysis of the density", "program": "our DFT code", "known_error": "In our tests on over 100 crystals, our DFT code's and VASP's mean charges of an element differed by 0.01 e in the median, and by about 0.3 e at most, in perchlorates, where our DFT code's match a calculation with all the electrons."}, "notes": ["A Bader charge is not an oxidation state: in a salt it's usually smaller, and in an alloy it also counts how the atoms share the space.", "Our own script averages the atoms' charges, and gives any maximum of the density on a bond between two like atoms of a non-metal or metalloid to those atoms.", "The values leave out spin–orbit coupling.", "The remaining notes are on the crystal's structure and ground state.", "With spin–orbit coupling a gap in r²SCAN+rVV10 is usually too narrow, so it needn't be nearer the real one than the gap without."], "caution": "The crystal's structure or ground state is in some doubt; see the notes after the results.", "structure": {"cell": {"a": 6.674, "c": 19.97}, "sites": [["Co", "6c", 0, 0, 0.1656], ["Ge", "6c", 0, 0, 0.44], ["Te", "18f", 0.0031, 0.3887, 0.4221]], "relaxed_in": "r²SCAN+rVV10", "starting_structure": "a calculated one from the Alexandria database"}, "values": {"mean_charges_e": {"Co": 0.21, "Ge": 0.2, "Te": -0.13}, "mean_basin_volumes_Å3": {"Co": 12.4, "Ge": 20.3, "Te": 31.9}}, "ground_state": {"method": "r²SCAN+rVV10", "program": "our DFT code", "energy_above_hull_meV_per_atom": 39, "magnetic_order": "none"}, "notes_on_the_results": {"notes": ["The remaining notes are on the crystal's structure and ground state.", "In r²SCAN+rVV10, a gap as narrow as this crystal's is often half the real one, or less."]}, "run_times": {"this_property": ["Our DFT code, r²SCAN+rVV10 single point with Bader charges (10 atoms, 196 k-points): 41 s on 4 vCPUs (AMD EPYC)."]}}